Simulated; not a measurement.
{"formula": "Sr2Mg5In3", "space_group": "Ibam", "property": "orbital make-up of the electronic states", "method": {"name": "r²SCAN, with Löwdin's projections of the states", "program": "our DFT code", "known_error": "In our tests on 61 crystals, our DFT code and VASP agreed within 0.05 eV on a centre and 1 point on a share nine times in ten, but another choice of orbitals often changes a share by 10 to 60% of itself, and typically moves a centre by 0.1 eV, or by 0.3 for an early metal's d and 0.7 for a metal's p."}, "notes": ["Our DFT code projects the states on free atoms' orbitals, made orthogonal by Löwdin's method, and our own script averages over energy, so counts and shares are approximate.", "A shell's centre is the mean energy of the middle 80% of its filled states, over all its element's atoms, and its marks are the means around their 10% and 90% points. Its count includes its share of the bonds, so a formally empty shell has one too.", "Energies are from the Fermi level, and states are counted down to −17 eV. A shell may have gaps between its marks, so its centre is a mean and needn't be a level. Weight in a distant band can pull a mark far out, and the centre too.", "Densities of states are of both spins, and are converged to about 5%, except beside narrow peaks and in dips. Those at the Fermi level are averaged over about 0.1 eV, so beside a steep edge they take in its tail.", "The rest of the states lies in shells that aren't named, such as most elements' outer s, or in no orbital, as between the atoms. Most metals' empty p shells aren't projected on, so their neighbours' counts and shares take in part of that weight.", "The empty d shell of Sr is projected on for the shares, and not for the counts.", "The d shell of Sr is wide enough to take in part of the neighbours' states, so its weight at the Fermi level can be too high.", "These states are calculated without spin–orbit coupling, which would split In 5p."], "values": {"filled_shells": {"In 5s": {"electrons_per_atom": 1.6, "centre_eV": -5.41, "lower_mark_eV": -6.9, "upper_mark_eV": -2.1}, "In 5p": {"electrons_per_atom": 3.6, "centre_eV": -1.58, "lower_mark_eV": -3.7, "upper_mark_eV": -0.3}}, "states_at_the_fermi_level_per_eV_per_atom": 0.54, "mean_states_per_eV_per_atom_in_ranges_from_the_fermi_level": {"−1.5 to 0 eV": 0.56, "−0.3 to 0 eV": 0.57, "0 to 0.3 eV": 0.44, "0 to 1.5 eV": 0.32}, "shares_at_the_fermi_level_percent": {"In 5p": 54, "Sr 4d": 24, "In 5s": 2, "the rest": 20}, "states_at_the_fermi_level_per_eV_per_atom_of_its_element": {"Sr 4d": 0.64, "In 5s": 0.033, "In 5p": 0.96}}, "structure": {"cell": {"a": 12.693, "b": 13.298, "c": 6.717}, "sites": [["Sr", "8j", 0.2472, 0.1252, 0], ["Mg", "4a", 0, 0, 0.25], ["Mg", "8g", 0, 0.2507, 0.25], ["Mg", "8j", 0.1415, 0.3831, 0], ["In", "4b", 0.5, 0, 0.25], ["In", "8j", 0.137, 0.8703, 0]], "relaxed_in": "r²SCAN", "starting_structure": "a calculated one from the Alexandria database"}, "ground_state": {"method": "r²SCAN", "program": "our DFT code", "energy_above_hull_meV_per_atom": 50, "magnetic_order": "none"}, "notes_on_the_results": {"notes": ["Within 1.5 eV of the Fermi level the density of states, per eV and atom and averaged over about 0.1 eV, is highest (0.67) at −0.40 eV. It stays above half of that from −2.23 to +0.38 eV, which reaches beyond those 1.5 eV. Within 1.5 eV of the Fermi level it is lowest (0.20) at +0.95 eV."]}, "run_times": {"this_property": ["Our DFT code, r²SCAN single point with density of states, 2 runs (20 atoms, 6×6×6 k-mesh, 11×11×11 k-mesh for the density of states): 81 s to 3.5 min each on 16 vCPUs.", "Of these, the runs added for the analysis of the shells (methods run: r²SCAN) used 55 vCPU-minutes.", "Of these, the runs added for the analysis of the Fermi level (methods run: r²SCAN) used 22 vCPU-minutes.", "A calculation may also rest on runs that weren't added for it."]}}